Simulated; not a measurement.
{"reaction": "MoI4 + H2 → MoHI3 + HI", "what": "Exchange of I in molybdenum tetraiodide with H2, in the gas", "about": "Each species is calculated as one uncharged molecule in vacuum, in its lowest form found, whatever its form in a real solid, liquid or vapour. Molecules are chosen to fill series, and some have never been made.", "series": ["Exchange of X in MoX4 with H2, in the gas", "Exchange of I in MoI4 with a co-reactant, in the gas"], "method": {"program": "The DFT code, in Gaussian basis sets, with all electrons and scalar relativity (X2C).", "structures": "Shapes, conformers and spins were searched with the learned potential OrbMol-v2. The lowest few of each spin were then relaxed in PBE0-D3(BJ), which also gave the harmonic vibrations. That used x2c-TZVPPall on C and H, and the energies' basis on other atoms.", "energies": "Single points on those structures, each with a search for lower electronic states, in x2c-TZVPPall (quadruple zeta from K on) with added diffuse functions, and with no counterpoise correction. Open shells are unrestricted, and so is a singlet where that lowers it. Each species has the spin that is lowest in ωB97M-V, which is the main method. ωB97M(2) is a double hybrid. Its second-order term can fail badly for a partly filled d shell, above all in the first row.", "CCSD(T)": "On restricted Hartree–Fock orbitals, in x2c-TZVPPall, plus MP2's change on going to x2c-QZVPPall with added diffuse functions. Hf to Hg instead have cc-pwCVTZ-PP and cc-pwCVQZ-PP, with core potentials. The valence is correlated, with any shells just under it, and the rest is frozen. It isn't extrapolated to a complete basis.", "thermal_terms": "An ideal gas at 1 bar, of rigid rotors with PBE0-D3(BJ)'s unscaled harmonic vibrations. The entropy of modes under about 100 cm⁻¹ is damped by Grimme's formula. Only one conformer counts, so entropies and free energies of floppy molecules are rough. All the methods share these terms, and the spin–orbit shift.", "charges_and_bond_orders": "Intrinsic charges and spin populations come from the DFT code's own form of intrinsic atomic orbitals, and bond orders are Wiberg–Mayer indices in similar orbitals.", "spin_orbit_coupling": "Its shift is that of self-consistent two-component PBE0, in a triple-zeta basis with spin–orbit core potentials on heavy atoms. A light degenerate radical has its first-order lowering instead, and a free F, Cl or Br atom has its hydride's shift plus that lowering (an atom's from the DFT code's built-in PBE atom)."}, "check_against_measurements": "This reaction counts as unchecked, as the check had too few cases like it. On 30 measured exchange enthalpies (nearly all the mean, per ligand, of replacing all of a centre's halides, methyls or hydrides with HF or water), ωB97M-V is off by a mean of 5 kJ/mol (11%), and passes the marks that were set beforehand.", "check_of_the_search": "Of 139 random reactions that were searched again, with 2.5 times the effort and other random starts, 0 of 263 species and 2 of 32 saddles came out over 4 kJ/mol lower. The largest fall in a barrier was 41 kJ/mol (13%). The reaction enthalpies moved by a mean of 0.1 kJ/mol (0.04%). That leaves out 1 whose repeat hadn't ended.", "products_less_reactants": {"enthalpy_at_298_K_kJ_per_mol": {"ωB97M-V": 107.6, "PBE0-D3(BJ)": 122.7, "r²SCAN-D4": 129.8, "ωB97M(2)": 133.3, "CCSD(T)": 119.8}, "agreement": "The 5 values agree on its sign. They span 26 kJ/mol, or 24% of ωB97M-V's.", "its_parts_kJ_per_mol": {"ωB97M-V electronic energy": 109.0, "spin–orbit shift": 0.3, "PBE0-D3(BJ) zero-point energy": 2.3, "heating to 298 K": -4.0}, "PBE0-D3(BJ)_entropy_at_298_K_J_per_mol_K": 51, "ωB97M-V_Gibbs_energy_at_1_bar_kJ_per_mol": {"298 K": 92, "500 K": 81, "700 K": 69}, "D3(BJ)_dispersion's_part_of_PBE0's_value_kJ_per_mol": 11.6}, "barrier": {"path": "One step, in the reactant's spin, in which one molecule of the co-reactant binds to the centre, and passes a hydrogen to the leaving ligand's donor atom. No other mechanism was searched, and one may be faster. Oxidative addition followed by reductive elimination, a common path on a centre with d electrons to spare, wasn't searched.", "search": "It's the lowest found in 16 tries with the learned potential OrbMol-v2, refined in PBE0-D3(BJ). It was followed downhill to both sides in PBE0-D3(BJ) too.", "check_against_measurements": "This kind of step is unchecked, as the check had no such case. A check on 9 measured activation energies (of β-hydride elimination from alkyls of B, Al and Ga, and of the decay of SiH4, Si2H6 and GeH4) missed its marks, as only 5 gave a saddle in PBE0. With ωB97M-V added for such saddles, 9 of the same cases give one, and ωB97M-V is off by a mean of 10 kJ/mol (6.3%), and most on Si2H6, whose saddle lies under its products. Its changes between like molecules are 83% off, and too few are clear for a verdict.", "from_the_separate_reactants_to_the_saddle_without_tunnelling": {"enthalpy_at_298_K_kJ_per_mol": {"ωB97M-V": 116.9, "PBE0-D3(BJ)": 116.4, "r²SCAN-D4": 125.3, "ωB97M(2)": 136.1, "CCSD(T)": 125.2}, "agreement": "The 5 values agree on its sign. They span 20 kJ/mol, or 17% of ωB97M-V's.", "its_parts_kJ_per_mol": {"ωB97M-V electronic energy": 119.7, "spin–orbit shift": -0.7, "PBE0-D3(BJ) zero-point energy": 4.7, "heating to 298 K": -6.8}, "PBE0-D3(BJ)_entropy_at_298_K_J_per_mol_K": -98, "ωB97M-V_Gibbs_energy_at_1_bar_kJ_per_mol": {"298 K": 146, "500 K": 167, "700 K": 187}, "D3(BJ)_dispersion's_part_of_PBE0's_value_kJ_per_mol": -4.3}, "saddle_in_PBE0-D3(BJ)": {"imaginary_wavenumber_cm⁻¹": 50, "breaking": [{"bond": "H–H", "length_Å": 1.522, "order": 0.09}, {"bond": "Mo–I", "length_Å": 3.593, "order": 0.15}], "forming": [{"bond": "I–H", "length_Å": 1.665, "order": 0.84}, {"bond": "Mo–H", "length_Å": 1.681, "order": 0.76}], "moving_hydrogen's_intrinsic_charge_e": 0.05, "centre's_intrinsic_charge_e": 0.69, "atoms_Å": "Mo 0.000 0.000 0.000; I -0.232 -2.473 -0.602; I 1.076 1.225 -1.994; I 1.407 2.703 1.903; I -2.213 0.791 1.053; H 1.140 -0.378 1.177; H 1.357 1.064 1.616"}}, "rates": {"method": "Transition-state theory for this one path, with no tunnelling or recrossing, for a free precursor molecule in 100 Pa of the co-reactant. It's capped where the step or its reverse would outrun the collisions of hard spheres 5 Å across. Oxidative addition followed by reductive elimination, a common path on a centre with d electrons to spare, wasn't searched. It's the forward rate alone, in the high-pressure limit, so a small molecule at a reactor's pressure can be far slower, and a surface far faster. The rates aren't checked against measurements, and an error of 10 kJ/mol changes one 8-fold at 300 °C. The methods share their entropies, whose error can be tenfold too, and isn't in the spread.", "200 °C": {"log10_of_the_rate_per_s": {"ωB97M-V": -8.1, "PBE0-D3(BJ)": -8.0, "r²SCAN-D4": -9.0, "ωB97M(2)": -10.2, "CCSD(T)": -9.0}, "spread_across_methods_in_powers_of_ten": 2.2, "in_ωB97M-V": {"set_by": "the saddle", "ΔH_kJ_per_mol": 115, "log10_of_the_prefactor_of_exp(−ΔH/RT)_per_s": 4.6}}, "300 °C": {"log10_of_the_rate_per_s": {"ωB97M-V": -5.8, "PBE0-D3(BJ)": -5.7, "r²SCAN-D4": -6.6, "ωB97M(2)": -7.5, "CCSD(T)": -6.5}, "spread_across_methods_in_powers_of_ten": 1.8, "in_ωB97M-V": {"set_by": "the saddle", "ΔH_kJ_per_mol": 115, "log10_of_the_prefactor_of_exp(−ΔH/RT)_per_s": 4.7}}, "400 °C": {"log10_of_the_rate_per_s": {"ωB97M-V": -4.2, "PBE0-D3(BJ)": -4.1, "r²SCAN-D4": -4.8, "ωB97M(2)": -5.7, "CCSD(T)": -4.8}, "spread_across_methods_in_powers_of_ten": 1.5, "in_ωB97M-V": {"set_by": "the saddle", "ΔH_kJ_per_mol": 114, "log10_of_the_prefactor_of_exp(−ΔH/RT)_per_s": 4.7}}}, "species": [{"species": "MoI4", "name": "molybdenum tetraiodide", "formula": "I4Mo", "spin": "triplet", "⟨S²⟩_in_ωB97M-V": 2.028, "spins_tried": ["singlet", "triplet"], "electronic_energies_of_other_low_spins_over_this_one_kJ_per_mol": {"broken-symmetry singlet (a mixture of spins, with ⟨S²⟩ = 1.01 in ωB97M-V)": {"ωB97M-V": 30.4, "PBE0-D3(BJ)": 32.7, "r²SCAN-D4": 37.2, "ωB97M(2)": 27.2}}, "starts_relaxed": {"by the learned potential": 22, "by DFT, until clearly higher": 10}, "in_PBE0-D3(BJ)": {"bonds_to_the_centre": [{"ligand": "I", "count": 4, "distances_Å": {"Mo–I": 2.566}, "bond_order": 1.09, "relaxed_force_constant_N_per_m": 193, "ligand's_intrinsic_charge_e": -0.17}], "angles_degrees": {"I–Mo–I": [109, 110]}, "centre's_charge_e": {"intrinsic": 0.68, "Bader": 1.24}, "centre's_intrinsic_spin_population": 1.81, "dipole_moment_D": 0.0, "highest_filled_level_eV": -6.75, "orbital_gap_eV": 3.11, "zero_point_energy_kJ_per_mol": 7.3, "entropy_at_298_K_J_per_mol_K": 429, "strongest_harmonic_infrared_bands_[cm⁻¹,km/mol]": [[267, 116]], "atoms_Å": "Mo 0.000 0.000 0.000; I 0.612 -2.488 0.137; I 0.106 0.773 -2.445; I 1.658 1.369 1.400; I -2.376 0.349 0.904"}}, {"species": "H2", "name": "hydrogen", "formula": "H2", "smiles": "[H][H]", "spin": "singlet"}, {"species": "MoHI3", "name": "hydridotriiodomolybdenum", "formula": "HI3Mo", "spin": "triplet", "⟨S²⟩_in_ωB97M-V": 2.026, "spins_tried": ["singlet", "triplet"], "electronic_energies_of_other_low_spins_over_this_one_kJ_per_mol": {"broken-symmetry singlet (a mixture of spins, with ⟨S²⟩ = 1.00 in ωB97M-V)": {"ωB97M-V": 35.3, "PBE0-D3(BJ)": 35.5, "r²SCAN-D4": 36.8, "ωB97M(2)": 32.6}}, "starts_relaxed": {"by the learned potential": 22, "by DFT, until clearly higher": 10}, "in_PBE0-D3(BJ)": {"bonds_to_the_centre": [{"ligand": "H", "count": 1, "distances_Å": {"Mo–H": 1.65}, "bond_order": 0.89, "relaxed_force_constant_N_per_m": 230, "ligand's_intrinsic_charge_e": -0.11}, {"ligand": "I", "count": 3, "distances_Å": {"Mo–I": 2.563}, "bond_order": 1.09, "relaxed_force_constant_N_per_m": 192, "ligand's_intrinsic_charge_e": -0.19}], "angles_degrees": {"H–Mo–I": [97], "I–Mo–I": [118]}, "centre's_charge_e": {"intrinsic": 0.67, "Bader": 1.26}, "centre's_intrinsic_spin_population": 2.0, "dipole_moment_D": 0.55, "highest_filled_level_eV": -6.84, "orbital_gap_eV": 3.12, "zero_point_energy_kJ_per_mol": 21.9, "entropy_at_298_K_J_per_mol_K": 403, "strongest_harmonic_infrared_bands_[cm⁻¹,km/mol]": [[274, 59], [400, 57], [2001, 33]], "atoms_Å": "Mo 0.000 0.000 0.000; H 0.396 -1.599 0.091; I 0.245 0.258 -2.538; I 1.877 0.888 1.503; I -2.361 -0.188 0.980"}}, {"species": "HI", "name": "hydrogen iodide", "formula": "HI", "smiles": "I", "spin": "singlet"}], "run_times": ["search over shapes, conformers and spins, with the learned potential OrbMol-v2, 4 runs (2 to 5 atoms): 10 to 24 s each on 4 vCPUs (AMD EPYC).", "PBE0-D3(BJ) relaxations and vibrations, in the DFT code, 2 runs (5 atoms): 4,170 to 4,663 s each on 8 vCPUs (AMD EPYC).", "single points in four functionals, with PBE0's charges and bond orders, in the DFT code, 5 runs (5 to 7 atoms): 119 to 417 s each on 8 vCPUs (AMD EPYC).", "PBE0-D3(BJ) relaxations and vibrations, in the DFT code, 2 runs (2 atoms): 3 to 9 s each on 4 vCPUs (AMD EPYC).", "single points in four functionals, with PBE0's charges and bond orders, in the DFT code, 2 runs (2 atoms): 8 to 10 s each on 4 vCPUs (AMD EPYC).", "PBE0 single points without and with spin–orbit coupling, in the DFT code, 4 runs (2 to 5 atoms): 3 to 157 s each on 4 vCPUs (AMD EPYC).", "CCSD(T) in a triple-zeta basis, and MP2 in a quadruple-zeta one, in the DFT code, in which at least one calculation stopped for want of memory (5 atoms): 712 s on 16 vCPUs (AMD EPYC).", "CCSD(T) in a triple-zeta basis, and MP2 in a quadruple-zeta one, in the DFT code (5 atoms): 1,129 s on 32 vCPUs (AMD EPYC).", "CCSD(T) in a triple-zeta basis, and MP2 in a quadruple-zeta one, in the DFT code, 2 runs (2 atoms): 3 s each on 4 vCPUs (AMD EPYC).", "CCSD(T) in a triple-zeta basis, and MP2 in a quadruple-zeta one, in the DFT code (5 atoms): 653 s on 16 vCPUs (AMD EPYC).", "search for the saddle point, with the learned potential OrbMol-v2 (7 atoms): 70 s on 4 vCPUs (AMD EPYC).", "PBE0-D3(BJ) saddle search and vibrations, in the DFT code (7 atoms): 1,966 s on 8 vCPUs (AMD EPYC).", "PBE0 single points without and with spin–orbit coupling, in the DFT code (7 atoms): 117 s on 8 vCPUs (AMD EPYC).", "CCSD(T) in a triple-zeta basis, and MP2 in a quadruple-zeta one, in the DFT code (7 atoms): 96 s on one H200."]}